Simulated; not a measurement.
{"formula": "Na3La2CeS6", "space_group": "C2/m", "property": "magnetic ordering temperature, exchange couplings and magnons", "method": {"name": "r²SCAN+rVV10 fit to collinear orders' energies, with a classical Monte Carlo", "program": "The DFT code and UppASD 6.0.2", "known_error": "Our tests had too few crystals with such spins to give its error."}, "notes": ["These values belong to the calculated collinear order, which may well not be the real one, and another order would have others.", "The couplings are from the energies of collinear orders, with the relaxed crystal held. 10 runs were made, in cells of up to 24 atoms. The k-meshes have 32 to 40 points.", "The Curie–Weiss temperature is much rougher than an ordering temperature, and can have the wrong sign where couplings compete.", "With the same couplings, quantum spins S would have mean-field and Curie–Weiss temperatures (S + 1)/S times as large as these classical ones.", "The remaining notes are on the crystal's structure and ground state.", "r²SCAN leaves the 4f electron of trivalent Ce at the Fermi level, which can make an insulator a metal. A partly filled 4f shell has several states in r²SCAN, and a calculation can end in one that is up to 0.1 eV per atom above the lowest.", "r²SCAN+rVV10 can choose the wrong magnetic order, or give one to a crystal that really has none."], "caution": "The crystal's structure or ground state is in some doubt; see the notes after the results.", "structure": {"cell": {"a": 7.258, "b": 12.572, "c": 6.983, "beta": 110.27}, "sites": [["Na", "2a", 0, 0, 0], ["Na", "4g", 0, 0.3341, 0], ["La", "4h", 0, 0.1667, 0.5], ["Ce", "2d", 0, 0.5, 0.5], ["S", "4i", 0.249, 0, 0.7379], ["S", "8j", 0.2448, 0.3348, 0.7388]], "relaxed_in": "r²SCAN+rVV10", "starting_structure": "a calculated one from the Alexandria database"}, "values": {"curie_temperature_K": null}, "ground_state": {"method": "r²SCAN+rVV10", "program": "dft", "energy_above_hull_meV_per_atom": 0, "magnetic_order": "ferromagnetic", "kind_of_order_is_decided_in_this_method": false}, "notes_on_the_results": {"notes": ["Because of the f moments of Ce, none of the figures below is given as a value.", "They are fitted to E = −Σ J e·e over pairs of unit vectors, so a positive J favours parallel spins. There are 5 couplings, out to 9.2 Å, which take in those of longer bonds. They have as many terms as there are energies, so nothing tests the fit. The spins are Ce 1.0 μB, by the orders' net moments. Spin–orbit coupling is left out, and the functional describes the f moments of Ce badly, so what follows may be far from the truth.", "The chief couplings in meV, each with the first atom's number of such neighbours: Ce–Ce +0.01 (2 at 6.98 Å), +0.07 (6 at 7.26 Å), 0.00 (2 at 8.14 Å), 0.00 (4 at 9.16 Å).", "All of one atom's couplings add up to: Ce +0.46 meV.", "In the model this order is stable against every small turn, so no spiral, canting or other order lies lower.", "In a classical Monte Carlo (UppASD) it orders at 1.1 K, against 1.8 K in mean field. The Curie–Weiss temperature is +1.8 K for these classical spins.", "Magnons, by UppASD's linear spin-wave theory without anisotropy: their band is 1.4 meV wide, and the stiffness D of ħω = Dq² is 4.3 meV Å², the geometric mean of three principal values that run from 0.56 to 12. That is an exchange stiffness A of 0.01 pJ/m.", "The remaining notes are on the crystal's structure and ground state.", "The magnetic order is undecided, since the lowest states are too close to rank with confidence.", "Beside the open 4f shell of trivalent Ce, the gap in r²SCAN+rVV10 usually opens at the 4f levels, and one of this size was typically a third of HSE06's in our tests."]}, "run_times": {"this_property": ["r²SCAN+rVV10 single point, 10 runs (24 atoms, spin-polarised): from 19 s to 52 s (both of those: 32 k-points) on 16 vCPUs (Intel Xeon), summing to 5.5 min.", "UppASD, classical Heisenberg Monte Carlo temperature scan with the model's ground state and spin waves (1 spin and 7 couplings per cell, supercells of some thousands of spins): 17 s on 16 vCPUs (AMD EPYC).", "Together these used 93 vCPU-minutes."]}}